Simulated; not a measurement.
{"material": "Sc₂Pt on N-terminated diamond(001)", "family": "contacts to diamond", "design": {"semiconductor": "diamond", "face": "(001)", "contact": "Sc2Pt", "termination": "N"}, "name": "Sc₂Pt on N-terminated diamond(001)", "semiconductor": "diamond", "semiconductor_face": "(001)", "contact": "Sc2Pt", "contact_structure": "relaxed from COD 2106085", "contact_space_group": "Pnma", "spin": "none, so any magnetic order is left out", "terminating_element": "N", "segregated_element": null, "method": "Periodic cells of alternating semiconductor and contact, each with two interfaces and its own orientation of the contact, which takes the strain. The learned potential PET-MAD chose each cell's endings and arrangement. Our DFT code then relaxed all but the semiconductor's middle in r²SCAN (PAW, 480 eV). A barrier joins r²SCAN's Fermi level to the bulk's HSE06 band edges through the electrostatic potential in that middle, with spin–orbit coupling in the valence edge. It and the interface energy are means of the cell's two interfaces. The interface energy is against the bulk semiconductor and the strained contact, whose strain energy is the learned potential's, at the chemical potentials given, which are in the middle of any range that is left free, and against the pure element for any added atoms. That with no reservoir has each cell at the potentials that favour it least, of those that the two crystals allow. A relaxation has settled once its forces are under 0.12 eV/Å and the next step promises under 0.03 eV, or once they are under 0.35 eV/Å and two steps have gained under 0.03 eV.", "check_against_measurements": {"summary": "This method failed its comparison with measurements on such contacts. Against published hole barriers of 38 contacts on bare or terminated diamond, it was 0.62 eV off (root mean square), and 0.31 eV too high on average. The difference between two contacts or terminations was 0.66 eV off, which ties with the 0.67 eV of predicting none. Compounds and interface energies are unchecked. That comparison came before terminated faces were made to keep their order, and a rerun of most of those cases was no better. The calculated gap is 5.30 eV, against a measured 5.47 (as quoted by Baumann and Nemanich, Journal of Applied Physics 83, 2072, 1998). So these values are this method's, and aren't known to be a real contact's.", "properties": {}}, "notes": ["with one cell, the barrier is that of the arrangement found, and another search could give a different one", "every interface is clean and at 0 K; the search lets the outer 3 to 4 Å of each crystal mix, which for a reactive metal can take up most or all of the contact, as that may be only 11 Å thick", "the search is short and can miss the lowest arrangement, and the barriers have no image lowering or band bending", "the k-mesh is shifted to leave out the zone's centre, so states at a band's very edge aren't sampled; a negative barrier means that the Fermi level lies in the band, and its size is rough", "VASP supplied the band edges' small steps from the k-mesh to the true extrema, and the spin–orbit shift", "each face has one terminating atom for each of its outer atoms, and the search favoured arrangements that keep that layer on it under the contact"], "electron_barrier_eV": 3.55, "hole_barrier_eV": 1.75, "hse06_band_gap_eV": 5.3, "interface_energy_J_per_m2": 1.09, "interface_energy_with_no_reservoir_J_per_m2": 1.32, "values_are": "means over the cells", "cells_without_a_result": 0, "barrier_standard_error_eV": 0.17, "barrier_standard_error_is": "from the 0.17 eV by which such a contact's cells usually scatter", "chemical_potentials_against_the_elements_eV": {"C": 0.0, "Sc": -0.81, "Pt": -1.61}, "cells": [{"contact_face": "(001)", "contact_strains_percent": [2.0, -5.9], "area_angstrom2": 57.1, "formula": "C180N18Pt16Sc34", "electron_barrier_eV": 3.55, "hole_barrier_eV": 1.75, "interface_energy_J_per_m2": 1.09, "rough_electron_barriers_at_the_semiconductors_upper_and_lower_faces_from_the_field_in_its_middle_eV": [3.7, 3.4], "k_mesh": [4, 4, 1], "largest_force_eV_per_angstrom": 0.263, "relaxation_settled": true, "thickest_mixed_layer_angstrom": 0.0, "contact_atoms": 50, "contact_atoms_over_3.6_angstrom_from_the_semiconductors": 39, "structure_from_the_learned_potential": {"lattice_angstrom": [[-7.553, 0.0, 0.0], [-2.518, -7.553, 0.0], [-0.598, -0.928, 37.461]], "species": ["Pt", "Pt", "Sc", "Sc", "Sc", "Sc", "Sc", "N", "N", "N", "N", "N", "N", "N", "N", "N", "C", "C", "C", "C", "C", "C", "C", "C", "C", "C", "C", "C", "C", "C", "C", "C", "C", "C", "C", "C", "C", "C", "C", "C", "C", "C", "C", "C", "C", "C", "C", "C", "C", "C", "C", "C", "C", "C", "C", "C", "C", "C", "C", "C", "C", "C", "C", "C", "C", "C", "C", "C", "C", "C", "C", "C", "C", "C", "C", "C", "C", "C", "C", "C", "C", "C", "C", "C", "C", "C", "C", "C", "C", "C", "C", "C", "C", "C", "C", "C", "C", "C", "C", "C", "C", "C", "C", "C", "C", "C", "C", "C", "C", "C", "C", "C", "C", "C", "C", "C", "C", "C", "C", "C", "C", "C", "C", "C", "C", "C", "C", "C", "C", "C", "C", "C", "C", "C", "C", "C", "C", "C", "C", "C", "C", "C", "C", "C", "C", "C", "C", "C", "C", "C", "C", "C", "C", "C", "C", "C", "C", "C", "C", "C", "C", "C", "C", "C", "C", "C", "C", "C", "C", "C", "C", "C", "C", "C", "C", "C", "C", "C", "C", "C", "C", "C", "C", "C", "C", "C", "C", "C", "C", "C", "C", "C", "C", "C", "C", "C", "N", "N", "N", "N", "N", "N", "N", "N", "N", "Sc", "Sc", "Sc", "Sc", "Sc", "Pt", "Pt", "Sc", "Sc", "Pt", "Pt", "Sc", "Sc", "Sc", "Sc", "Pt", "Pt", "Sc", "Sc", "Sc", "Sc", "Pt", "Pt", "Sc", "Sc", "Sc", "Sc", "Pt", "Pt", "Sc", "Sc", "Sc", "Sc", "Pt", "Pt", "Sc", "Sc", "Sc", "Sc", "Pt", "Pt", "Sc", "Sc"], "cartesian_positions_angstrom": [[-2.871, -2.009, -11.914], [-7.214, -5.163, -11.609], [-4.965, -3.59, -10.66], [-7.769, -2.523, -10.192], [-4.815, -7.448, -10.134], [-2.377, -5.109, -10.129], [-5.265, -0.134, -10.174], [-6.284, -3.732, -8.906], [-3.768, -3.811, -8.893], [-6.281, -6.352, -8.891], [-3.778, -1.204, -8.898], [-3.736, -6.28, -8.826], [-6.326, -1.292, -8.846], [-8.806, -3.78, -8.836], [-1.257, -1.246, -8.821], [-8.808, -6.324, -8.829], [-6.3, -5.044, -8.098], [-3.759, -2.508, -8.083], [-3.773, -5.037, -8.003], [-6.287, -2.524, -8.009], [-1.274, -2.518, -7.991], [-3.743, -7.552, -7.974], [-8.784, -5.044, -7.994], [-6.298, -7.555, -7.989], [-8.828, -7.559, -7.982], [-5.02, -2.518, -7.136], [-2.528, -2.506, -7.124], [-7.531, -5.038, -7.132], [-5.044, -5.036, -7.141], [-7.547, -2.521, -7.098], [-5.033, -0.009, -7.086], [-2.507, -5.044, -7.094], [-5.03, -7.543, -7.094], [-2.508, -7.56, -7.083], [-5.03, -3.778, -6.249], [-7.545, -3.783, -6.231], [-2.516, -3.78, -6.236], [-5.035, -6.287, -6.226], [-7.549, -6.29, -6.229], [-2.516, -1.252, -6.225], [-5.028, -1.268, -6.224], [-7.548, -1.267, -6.212], [-2.515, -6.298, -6.206], [-6.283, -3.781, -5.347], [-3.773, -3.775, -5.348], [-1.256, -3.776, -5.341], [-6.292, -6.291, -5.338], [-3.78, -6.289, -5.326], [-3.77, -1.265, -5.333], [-6.289, -1.268, -5.331], [-8.805, -6.29, -5.326], [-1.254, -1.27, -5.33], [-6.294, -2.526, -4.448], [-6.292, -5.035, -4.45], [-3.779, -5.028, -4.447], [-6.294, -7.553, -4.45], [-3.778, -7.557, -4.447], [-8.811, -5.029, -4.444], [-3.78, -2.522, -4.445], [-8.809, -7.558, -4.446], [-1.259, -2.526, -4.442], [-2.518, -5.036, -3.561], [-2.518, -2.518, -3.561], [-7.553, -5.036, -3.561], [-7.553, -2.518, -3.561], [-7.553, 0.0, -3.561], [-5.036, -5.036, -3.561], [-5.036, -2.518, -3.561], [-5.036, 0.0, -3.561], [-2.518, 0.0, -3.561], [-2.518, -3.777, -2.67], [-2.518, -1.259, -2.67], [-7.553, -3.777, -2.67], [-7.553, -1.259, -2.67], [-2.518, -6.294, -2.67], [-5.036, -3.777, -2.67], [-5.036, -1.259, -2.67], [-7.553, -6.294, -2.67], [-5.036, -6.294, -2.67], [-8.812, -6.294, -1.78], [-1.259, -3.777, -1.78], [-6.294, -6.294, -1.78], [-6.294, -3.777, -1.78], [-6.294, -1.259, -1.78], [-3.777, -6.294, -1.78], [-3.777, -3.777, -1.78], [-3.777, -1.259, -1.78], [-1.259, -1.259, -1.78], [-8.812, -5.036, -0.89], [-1.259, -2.518, -0.89], [-6.294, -5.036, -0.89], [-6.294, -2.518, -0.89], [-6.294, 0.0, -0.89], [-3.777, -5.036, -0.89], [-3.777, -2.518, -0.89], [-3.777, 0.0, -0.89], [-1.259, 0.0, -0.89], [-7.553, -7.553, 0.0], [-7.553, -5.036, 0.0], [-5.036, -7.553, 0.0], [-5.036, -5.036, 0.0], [-5.036, -2.518, 0.0], [-2.518, -7.553, 0.0], [-2.518, -5.036, 0.0], [-2.518, -2.518, 0.0], [-7.553, -2.518, 0.0], [-7.553, -6.294, 0.89], [-7.553, -3.777, 0.89], [-5.036, -6.294, 0.89], [-5.036, -3.777, 0.89], [-5.036, -1.259, 0.89], [-2.518, -6.294, 0.89], [-2.518, -3.777, 0.89], [-2.518, -1.259, 0.89], [-7.553, -1.259, 0.89], [-3.777, -1.259, 1.78], [-6.294, -6.294, 1.78], [-1.259, -1.259, 1.78], [-3.777, -6.294, 1.78], [-3.777, -3.777, 1.78], [-6.294, -1.259, 1.78], [-8.812, -6.294, 1.78], [-8.812, -3.777, 1.78], [-6.294, -3.777, 1.78], [-6.294, -7.553, 2.67], [-6.294, -5.036, 2.67], [-3.777, -7.553, 2.67], [-3.777, -5.036, 2.67], [-3.777, -2.518, 2.67], [-8.812, -7.553, 2.67], [-8.812, -5.036, 2.67], [-1.259, -2.518, 2.67], [-6.294, -2.518, 2.67], [-2.518, -2.518, 3.561], [-2.518, 0.0, 3.561], [-7.553, -2.518, 3.561], [-2.518, -7.553, 3.561], [-2.518, -5.036, 3.561], [-5.036, -2.518, 3.561], [-7.553, -7.553, 3.561], [-7.553, -5.036, 3.561], [-5.036, -5.036, 3.561], [-7.554, -3.773, 4.447], [-2.516, -3.769, 4.445], [-2.515, -6.301, 4.453], [-7.551, -6.297, 4.444], [-7.553, -1.256, 4.457], [-5.042, -6.299, 4.444], [-2.518, -1.258, 4.449], [-5.039, -3.771, 4.449], [-5.035, -1.262, 4.451], [-1.263, -3.779, 5.334], [-3.786, -6.295, 5.333], [-3.775, -3.775, 5.329], [-6.296, -3.777, 5.338], [-6.298, -6.314, 5.336], [-8.801, -6.303, 5.339], [-6.286, -1.251, 5.347], [-1.268, -1.258, 5.346], [-3.777, -1.26, 5.342], [-3.775, -5.034, 6.204], [-6.298, -5.048, 6.202], [-8.803, -5.04, 6.211], [-3.778, -2.515, 6.231], [-1.265, -2.516, 6.227], [-6.291, -2.509, 6.227], [-6.285, -0.006, 6.25], [-1.273, -0.004, 6.235], [-3.77, -0.015, 6.247], [-5.034, -5.032, 7.076], [-7.552, -5.031, 7.098], [-2.512, -5.052, 7.089], [-7.563, -2.494, 7.108], [-7.559, -0.014, 7.118], [-5.023, -2.512, 7.129], [-2.529, -2.533, 7.134], [-2.542, -0.019, 7.158], [-5.002, -0.005, 7.158], [-7.56, -3.744, 7.958], [-2.5, -6.308, 7.962], [-5.028, -3.79, 7.966], [-5.045, -6.279, 7.969], [-2.527, -3.824, 7.981], [-7.524, -6.274, 8.011], [-7.572, -1.251, 8.027], [-5.026, -1.272, 8.071], [-2.54, -1.3, 8.084], [-3.774, -6.34, 8.838], [-6.28, -6.093, 8.84], [-6.276, -3.692, 8.856], [-1.285, -3.776, 8.871], [-8.777, -6.274, 8.879], [-6.312, -1.233, 8.919], [-3.797, -3.938, 8.914], [-1.268, -1.257, 8.956], [-3.79, -1.498, 9.101], [-6.285, -4.899, 9.634], [-8.801, -5.013, 9.713], [-3.802, -5.185, 9.716], [-3.827, -7.526, 9.736], [-6.288, -2.468, 9.745], [-3.79, -2.835, 9.743], [-8.774, -7.489, 9.747], [-1.294, -2.546, 9.766], [-3.761, -0.792, 10.379], [-5.52, -6.508, 10.789], [-7.516, -3.852, 10.955], [-2.431, -6.157, 11.03], [-5.563, -1.164, 11.312], [-2.688, -2.311, 11.455], [-0.7, -0.808, 12.74], [-6.972, -5.566, 13.089], [-4.318, -6.103, 13.72], [-7.355, -3.021, 13.855], [-2.092, -4.487, 13.406], [-3.865, -0.598, 13.833], [-4.208, -3.133, 14.43], [-8.946, -7.212, 14.26], [-1.701, -1.256, 15.409], [-6.53, -5.346, 15.771], [-4.095, -6.154, 16.439], [-6.681, -2.519, 16.375], [-1.995, -4.581, 16.261], [-4.584, -0.89, 16.494], [-4.754, -3.867, 17.854], [-7.428, -0.211, 17.714], [-2.662, -2.288, 17.776], [-7.847, -6.166, 17.931], [-5.286, -7.07, 18.674], [-7.8, -3.362, 18.615], [-2.717, -5.291, 19.707], [-5.323, -1.364, 19.691], [-5.178, -4.186, 20.582], [-0.248, -0.476, 20.454], [-2.353, -2.094, 20.526], [-7.28, -5.733, 20.589], [-4.467, -6.529, 22.085], [-7.106, -2.727, 21.889], [-1.634, -4.402, 21.996], [-4.087, -0.49, 21.832], [-4.134, -3.178, 22.865], [-9.041, -7.295, 22.678], [-1.292, -1.585, 24.346], [-6.686, -4.966, 23.832], [-4.558, -6.456, 24.938], [-6.318, -2.453, 24.736], [-2.284, -5.007, 24.541], [-4.219, -0.553, 24.498]]}, "structure_relaxed_in_r2scan": {"lattice_angstrom": [[-7.553, 0.0, 0.0], [-2.518, -7.553, 0.0], [-0.657, -0.863, 37.493]], "species": ["Pt", "Pt", "Sc", "Sc", "Sc", "Sc", "Sc", "N", "N", "N", "N", "N", "N", "N", "N", "N", "C", "C", "C", "C", "C", "C", "C", "C", "C", "C", "C", "C", "C", "C", "C", "C", "C", "C", "C", "C", "C", "C", "C", "C", "C", "C", "C", "C", "C", "C", "C", "C", "C", "C", "C", "C", "C", "C", "C", "C", "C", "C", "C", "C", "C", "C", "C", "C", "C", "C", "C", "C", "C", "C", "C", "C", "C", "C", "C", "C", "C", "C", "C", "C", "C", "C", "C", "C", "C", "C", "C", "C", "C", "C", "C", "C", "C", "C", "C", "C", "C", "C", "C", "C", "C", "C", "C", "C", "C", "C", "C", "C", "C", "C", "C", "C", "C", "C", "C", "C", "C", "C", "C", "C", "C", "C", "C", "C", "C", "C", "C", "C", "C", "C", "C", "C", "C", "C", "C", "C", "C", "C", "C", "C", "C", "C", "C", "C", "C", "C", "C", "C", "C", "C", "C", "C", "C", "C", "C", "C", "C", "C", "C", "C", "C", "C", "C", "C", "C", "C", "C", "C", "C", "C", "C", "C", "C", "C", "C", "C", "C", "C", "C", "C", "C", "C", "C", "C", "C", "C", "C", "C", "C", "C", "C", "C", "C", "C", "C", "C", "N", "N", "N", "N", "N", "N", "N", "N", "N", "Sc", "Sc", "Sc", "Sc", "Sc", "Pt", "Pt", "Sc", "Sc", "Pt", "Pt", "Sc", "Sc", "Sc", "Sc", "Pt", "Pt", "Sc", "Sc", "Sc", "Sc", "Pt", "Pt", "Sc", "Sc", "Sc", "Sc", "Pt", "Pt", "Sc", "Sc", "Sc", "Sc", "Pt", "Pt", "Sc", "Sc", "Sc", "Sc", "Pt", "Pt", "Sc", "Sc"], "cartesian_positions_angstrom": [[-2.866, -1.994, -11.894], [-7.218, -5.198, -11.57], [-4.964, -3.613, -10.633], [-7.759, -2.516, -10.176], [-4.839, -7.438, -10.11], [-2.379, -5.101, -10.1], [-5.274, -0.127, -10.15], [-6.3, -3.729, -8.918], [-3.765, -3.808, -8.898], [-6.282, -6.351, -8.902], [-3.797, -1.199, -8.909], [-3.737, -6.274, -8.829], [-6.342, -1.287, -8.848], [-8.812, -3.778, -8.84], [-1.273, -1.242, -8.833], [-8.801, -6.318, -8.83], [-6.302, -5.038, -8.097], [-3.77, -2.504, -8.082], [-3.791, -5.028, -8.007], [-6.286, -2.52, -8.017], [-1.287, -2.513, -7.992], [-3.748, -7.548, -7.976], [-8.784, -5.036, -7.988], [-6.301, -7.551, -7.999], [-8.842, -7.561, -7.982], [-5.027, -2.519, -7.141], [-2.536, -2.504, -7.133], [-7.535, -5.038, -7.135], [-5.051, -5.034, -7.144], [-7.554, -2.52, -7.11], [-5.042, -0.005, -7.102], [-2.52, -5.028, -7.103], [-5.035, -7.547, -7.102], [-2.518, -7.555, -7.092], [-5.036, -3.778, -6.245], [-7.547, -3.776, -6.235], [-2.524, -3.769, -6.232], [-5.043, -6.288, -6.231], [-7.548, -6.295, -6.231], [-2.521, -1.252, -6.227], [-5.031, -1.263, -6.233], [-7.552, -1.266, -6.221], [-2.521, -6.288, -6.22], [-6.293, -3.778, -5.345], [-3.779, -3.778, -5.342], [-1.257, -3.778, -5.343], [-6.296, -6.294, -5.34], [-3.782, -6.289, -5.338], [-3.777, -1.258, -5.341], [-6.292, -1.263, -5.34], [-8.812, -6.292, -5.341], [-1.259, -1.261, -5.339], [-6.294, -2.519, -4.452], [-6.292, -5.037, -4.451], [-3.778, -5.036, -4.447], [-6.294, -7.553, -4.448], [-3.781, -7.552, -4.448], [-8.813, -5.036, -4.449], [-3.779, -2.515, -4.451], [-8.807, -7.554, -4.448], [-1.257, -2.518, -4.45], [-2.518, -5.036, -3.561], [-2.518, -2.518, -3.561], [-7.553, -5.036, -3.561], [-7.553, -2.518, -3.561], [-7.553, 0.0, -3.561], [-5.036, -5.036, -3.561], [-5.036, -2.518, -3.561], [-5.036, 0.0, -3.561], [-2.518, 0.0, -3.561], [-2.518, -3.777, -2.67], [-2.518, -1.259, -2.67], [-7.553, -3.777, -2.67], [-7.553, -1.259, -2.67], [-2.518, -6.294, -2.67], [-5.036, -3.777, -2.67], [-5.036, -1.259, -2.67], [-7.553, -6.294, -2.67], [-5.036, -6.294, -2.67], [-8.812, -6.294, -1.78], [-1.259, -3.777, -1.78], [-6.294, -6.294, -1.78], [-6.294, -3.777, -1.78], [-6.294, -1.259, -1.78], [-3.777, -6.294, -1.78], [-3.777, -3.777, -1.78], [-3.777, -1.259, -1.78], [-1.259, -1.259, -1.78], [-8.812, -5.036, -0.89], [-1.259, -2.518, -0.89], [-6.294, -5.036, -0.89], [-6.294, -2.518, -0.89], [-6.294, 0.0, -0.89], [-3.777, -5.036, -0.89], [-3.777, -2.518, -0.89], [-3.777, 0.0, -0.89], [-1.259, 0.0, -0.89], [-7.553, -7.553, 0.0], [-7.553, -5.036, 0.0], [-5.036, -7.553, 0.0], [-5.036, -5.036, 0.0], [-5.036, -2.518, 0.0], [-2.518, -7.553, 0.0], [-2.518, -5.036, 0.0], [-2.518, -2.518, 0.0], [-7.553, -2.518, 0.0], [-7.553, -6.294, 0.89], [-7.553, -3.777, 0.89], [-5.036, -6.294, 0.89], [-5.036, -3.777, 0.89], [-5.036, -1.259, 0.89], [-2.518, -6.294, 0.89], [-2.518, -3.777, 0.89], [-2.518, -1.259, 0.89], [-7.553, -1.259, 0.89], [-3.777, -1.259, 1.78], [-6.294, -6.294, 1.78], [-1.259, -1.259, 1.78], [-3.777, -6.294, 1.78], [-3.777, -3.777, 1.78], [-6.294, -1.259, 1.78], [-8.812, -6.294, 1.78], [-8.812, -3.777, 1.78], [-6.294, -3.777, 1.78], [-6.294, -7.553, 2.67], [-6.294, -5.036, 2.67], [-3.777, -7.553, 2.67], [-3.777, -5.036, 2.67], [-3.777, -2.518, 2.67], [-8.812, -7.553, 2.67], [-8.812, -5.036, 2.67], [-1.259, -2.518, 2.67], [-6.294, -2.518, 2.67], [-2.518, -2.518, 3.561], [-2.518, 0.0, 3.561], [-7.553, -2.518, 3.561], [-2.518, -7.553, 3.561], [-2.518, -5.036, 3.561], [-5.036, -2.518, 3.561], [-7.553, -7.553, 3.561], [-7.553, -5.036, 3.561], [-5.036, -5.036, 3.561], [-7.554, -3.773, 4.448], [-2.518, -3.771, 4.445], [-2.518, -6.301, 4.452], [-7.551, -6.298, 4.448], [-7.554, -1.258, 4.456], [-5.037, -6.299, 4.447], [-2.519, -1.258, 4.449], [-5.036, -3.772, 4.448], [-5.035, -1.262, 4.451], [-1.262, -3.768, 5.337], [-3.783, -6.302, 5.34], [-3.774, -3.776, 5.334], [-6.295, -3.773, 5.337], [-6.295, -6.302, 5.339], [-8.805, -6.304, 5.341], [-6.288, -1.261, 5.347], [-1.269, -1.254, 5.349], [-3.776, -1.26, 5.345], [-3.772, -5.037, 6.208], [-6.298, -5.036, 6.21], [-8.807, -5.034, 6.208], [-3.776, -2.516, 6.231], [-1.269, -2.51, 6.238], [-6.292, -2.513, 6.235], [-6.281, -0.013, 6.243], [-1.27, -0.006, 6.248], [-3.78, -0.012, 6.245], [-5.033, -5.032, 7.079], [-7.557, -5.018, 7.097], [-2.507, -5.05, 7.093], [-7.563, -2.5, 7.118], [-7.549, -0.008, 7.115], [-5.02, -2.514, 7.131], [-2.535, -2.529, 7.144], [-2.548, -0.013, 7.156], [-5.011, -0.006, 7.16], [-7.561, -3.748, 7.978], [-2.499, -6.308, 7.971], [-5.024, -3.792, 7.976], [-5.048, -6.273, 7.975], [-2.528, -3.821, 7.99], [-7.518, -6.268, 8.009], [-7.572, -1.246, 8.025], [-5.03, -1.272, 8.074], [-2.537, -1.293, 8.09], [-3.775, -6.331, 8.842], [-6.284, -6.1, 8.85], [-6.268, -3.696, 8.866], [-1.287, -3.776, 8.883], [-8.771, -6.279, 8.874], [-6.325, -1.231, 8.911], [-3.791, -3.925, 8.922], [-1.266, -1.255, 8.964], [-3.788, -1.481, 9.092], [-6.285, -4.903, 9.656], [-8.798, -5.014, 9.719], [-3.785, -5.178, 9.72], [-3.84, -7.518, 9.748], [-6.292, -2.466, 9.733], [-3.79, -2.806, 9.746], [-8.788, -7.497, 9.74], [-1.279, -2.554, 9.775], [-3.768, -0.758, 10.356], [-5.501, -6.512, 10.799], [-7.488, -3.87, 10.966], [-2.428, -6.184, 10.992], [-5.523, -1.196, 11.279], [-2.698, -2.332, 11.414], [-0.763, -0.72, 12.72], [-6.906, -5.397, 13.194], [-4.359, -6.023, 13.741], [-7.453, -2.922, 13.884], [-2.118, -4.456, 13.468], [-3.845, -0.539, 13.771], [-4.255, -3.065, 14.353], [-8.937, -7.106, 14.164], [-1.74, -1.136, 15.392], [-6.536, -5.209, 15.84], [-4.081, -5.993, 16.464], [-6.734, -2.445, 16.412], [-1.96, -4.457, 16.283], [-4.61, -0.795, 16.453], [-4.688, -3.685, 17.857], [-7.462, -0.154, 17.695], [-2.578, -2.116, 17.79], [-7.882, -6.107, 18.001], [-5.295, -6.914, 18.682], [-7.746, -3.303, 18.699], [-2.703, -5.208, 19.708], [-5.314, -1.223, 19.731], [-5.152, -4.073, 20.574], [-0.286, -0.421, 20.447], [-2.376, -2.015, 20.555], [-7.268, -5.623, 20.702], [-4.473, -6.413, 22.091], [-7.124, -2.659, 21.946], [-1.686, -4.344, 22.025], [-4.094, -0.376, 21.894], [-4.148, -3.097, 22.891], [-9.112, -7.236, 22.681], [-1.334, -1.528, 24.404], [-6.697, -4.913, 23.935], [-4.576, -6.443, 24.962], [-6.378, -2.365, 24.765], [-2.328, -4.952, 24.594], [-4.302, -0.502, 24.531]]}}], "notes_on_the_results": {"notes": ["the search could add or remove atoms at the chemical potentials given, as if from a reservoir, and the interface energy includes what that gained; had the two crystals been their only source, with pure elements left over, the same cells would give 1.32 J/m², or less if those elements reacted in turn"]}, "run_times": ["structure search with the learned potential PET-MAD (248 atoms): 3,278 s on 16 vCPUs (AMD EPYC).", "r²SCAN relaxation in our DFT code (248 atoms): 864 s on 16 vCPUs (Intel Xeon).", "r²SCAN single point in our DFT code (248 atoms): 1,249 s on 16 vCPUs (AMD EPYC)."]}